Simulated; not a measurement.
{"material": "amorphous Nb₅₇Ti₃₇Ta₆ oxide", "nominal_atomic_percent": {"Nb": 17.19, "O": 69.83, "Ta": 1.81, "Ti": 11.16}, "how_its_cells_were_made": "The learned potential PET-MAD-S 1.6 cooled 6 melts of about 100 atoms (starting temperature 3300 to 3800 K) at 73 to 84 K/ps, with its pressure corrected to DFT's, to 45% of their starting temperature, and then to 300 K in a few ps. VASP, in r²SCAN+rVV10 without spin, then relaxed each glass's atoms and volume at 0 K. Springs kept the hot anions from pairing. So fast a quench leaves more disorder than a real glass has, and the composition may really crystallise or unmix.", "cell": "Number 4 of 5. One cell's values scatter about the glass's.", "atoms_in_the_cell": {"Nb": 16, "O": 67, "Ta": 2, "Ti": 11}, "structure": {"method": "A learned potential's quench, last relaxed in r²SCAN+rVV10 by our DFT code.", "cubic_cell_side_angstrom": 10.821, "positions_angstrom": {"Nb": [[7.8, 7.3, 10.09], [1.16, 8.94, 5.16], [1.3, 2.73, 4.74], [8.5, 2.81, 1.76], [0.46, 0.47, 7.88], [5.05, 4.67, 10.0], [4.39, 5.16, 6.43], [7.9, 2.25, 9.27], [9.8, 3.25, 6.85], [10.31, 10.56, 3.13], [8.09, 9.03, 7.11], [4.87, 8.61, 5.04], [2.6, 6.9, 0.91], [3.68, 9.81, 0.41], [4.44, 1.46, 5.59], [1.55, 3.45, 9.59]], "O": [[4.82, 5.51, 8.13], [1.74, 1.56, 8.5], [5.84, 8.33, 3.52], [7.03, 8.39, 0.64], [8.29, 7.7, 5.71], [7.2, 9.24, 8.82], [4.52, 3.26, 6.24], [4.58, 0.54, 7.14], [9.03, 9.7, 1.87], [2.6, 3.9, 4.19], [3.44, 8.39, 1.71], [8.2, 3.55, 7.92], [0.64, 4.02, 8.06], [4.82, 6.75, 5.49], [8.59, 2.71, 5.44], [4.95, 4.26, 1.07], [4.64, 9.87, 9.62], [7.52, 10.82, 6.4], [0.61, 2.21, 10.7], [8.22, 7.42, 2.92], [3.68, 6.26, 10.47], [4.28, 2.06, 3.13], [4.77, 10.64, 4.51], [6.72, 1.82, 1.63], [2.92, 8.44, 4.97], [0.28, 1.83, 6.28], [10.32, 8.7, 3.94], [0.24, 4.16, 5.47], [6.41, 6.1, 10.14], [2.61, 1.48, 5.4], [2.53, 3.11, 1.53], [1.33, 10.21, 3.78], [8.03, 7.1, 8.11], [9.73, 9.63, 7.41], [6.36, 2.01, 4.6], [9.7, 0.16, 4.9], [9.68, 1.68, 8.23], [0.34, 10.24, 9.53], [5.32, 4.47, 3.93], [8.99, 6.09, 0.12], [9.09, 1.4, 2.84], [7.68, 4.01, 2.85], [6.59, 4.9, 6.21], [5.77, 9.01, 6.65], [0.74, 1.82, 3.2], [2.34, 8.69, 10.26], [1.33, 10.01, 6.7], [10.15, 3.79, 1.69], [10.59, 6.13, 2.78], [6.58, 0.99, 8.84], [0.26, 0.06, 1.34], [3.37, 3.69, 9.54], [2.51, 5.47, 6.62], [8.51, 5.41, 4.76], [8.7, 0.77, 10.5], [9.67, 5.31, 7.08], [7.21, 10.58, 3.53], [0.75, 7.06, 8.34], [0.69, 7.22, 0.53], [2.78, 0.52, 0.73], [0.37, 7.1, 5.57], [2.96, 5.7, 2.3], [1.05, 4.87, 10.74], [5.21, 10.31, 1.57], [9.55, 8.53, 10.19], [6.17, 3.36, 9.52], [8.36, 3.31, 10.73]], "Ta": [[5.7, 0.83, 2.78], [3.91, 4.01, 2.64]], "Ti": [[0.6, 8.23, 9.71], [9.72, 10.27, 0.14], [8.05, 5.99, 6.53], [6.99, 3.99, 4.57], [1.45, 1.71, 1.38], [9.55, 6.87, 4.02], [0.74, 5.85, 6.92], [10.45, 5.48, 1.04], [7.3, 8.83, 2.38], [5.72, 10.34, 8.27], [8.03, 0.88, 4.93]]}}, "density": {"method": "The volume that VASP's r²SCAN+rVV10 gave after the learned potential's quench.", "known_error": "It was 4% from the measured density (root mean square) in 45 oxide glasses and dense films.", "g_per_cm3": 4.52}, "thermal_conductivity": {"method": "Calculated by the harmonic theory of Allen and Feldman, in r²SCAN+rVV10 without spin, by our plane-wave PAW DFT code. That relaxed the cell's atoms again at its volume, to 0.003 eV/Å, and found its force constants by perturbation theory, at 500 eV and Γ. They were interpolated to 4×4×4 wavevectors, with the long-ranged forces of the Born charges. A mode's diffusivity sums its couplings to the others by the heat flux, and we gave that sum's delta function a Gaussian's standard deviation of 1.2 meV, which is four spacings of the lower half of the modes. The modes have Bose–Einstein statistics, and the structure is frozen at every temperature. Anharmonicity, the long free paths of sound waves, any electrons' heat and a film's interfaces are left out.", "known_error": "It usually reads low, and it failed its check on films. For about 55 bulk oxide glasses at room temperature, it gave a median 0.8 of the measured value, and 0.65 to 1.1 for eight in ten. About a quarter of those were measured as diffusivities, which we multiplied by our own heat capacities. For 19 oxide and nitride films the median was 0.8 too, but that range was 0.5 to 1.6, and it predicted the changes between one laboratory's films no better than assuming none. In–Zn and In–Ga–Zn oxides read 0.45 to 0.75, and no oxide of Hf or Zr could be checked. Other temperatures are nearly unchecked, and the cold values can be much lower still, as Si₃N₄'s was at 100 K.", "cautions": ["Some of these results are doubtful; see the notes after them."], "at_300_k_w_per_m_k": 0.953, "along_x_y_and_z_at_300_k_w_per_m_k": [0.964, 1.03, 0.869], "by_temperature_w_per_m_k": {"100 K": 0.478, "150 K": 0.667, "200 K": 0.796, "250 K": 0.887, "300 K": 0.953, "400 K": 1.04, "500 K": 1.09, "600 K": 1.11}, "notes_on_the_results": {"cautions": ["In this cell, some interpolated modes away from Γ are imaginary, and are left out."]}}, "dielectric_response": {"method": "Perturbation theory in r²SCAN+rVV10 by our DFT code, on a shifted 2×2×2 mesh, with the ions' part from the harmonic modes at Γ. One soft mode can dominate that part in a cell.", "known_error": "These weren't themselves checked against measurements. In 356 oxide cells both constants were a median 2% above those of a method in VASP, whose static constant erred by about 25% against measured oxides. That one was 1.6 to 1.8 times too high for five of nine films with much La or Zr, and only 0.4 to 0.6 of the four highest measured constants, those of Nb₂O₅, SrTa₂O₆, LaLuO₃ and a bismuth borate.", "electronic_dielectric_constant": 5.03, "static_dielectric_constant": 27.7, "mean_born_charges_e": {"Nb": 6.53, "O": -2.67, "Ta": 6.89, "Ti": 5.49}}, "notes_on_the_results": {"remarks": ["One melt gave no relaxation. The relaxation stalled."]}, "run_times": ["r²SCAN+rVV10 relaxation, perturbation theory with a field and Allen–Feldman sums in our DFT code (96 atoms): 488 s on 16 vCPUs (AMD EPYC)."]}